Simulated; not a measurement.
{"formula": "Ti6PtBi2", "space_group": "P-62m", "property": "electric field gradients and quadrupole couplings", "method": {"name": "r²SCAN", "program": "dft", "known_error": "These runs use the DFT code's usual PAW data, as the ground state did."}, "notes": ["Spin–orbit coupling is left out, which can move the gradients at and beside Pt and Bi. In our tests it moved some heavy elements' by next to nothing, and Bi's in Bi₂Se₃ by over half.", "We haven't compared a gradient at Pt with measurement, so the known error doesn't cover it."], "caution": "Some of these results are doubtful; see the notes after them.", "values": {"sites": {"Ti1": {"Vzz_1e21_V_per_m2": -3.71, "asymmetry": 0.74, "isotope": "49Ti", "quadrupole_coupling_size_MHz": 22.2, "highest_NQR_line_MHz": 4.47}, "Ti2": {"Vzz_1e21_V_per_m2": 2.21, "asymmetry": 0.62, "isotope": "49Ti", "quadrupole_coupling_size_MHz": 13.2, "highest_NQR_line_MHz": 2.71}, "Pt": {"Vzz_1e21_V_per_m2": 24.1, "asymmetry": 0.07}, "Bi": {"Vzz_1e21_V_per_m2": 13.5, "asymmetry": 0.16, "Vzz_axis": "along c", "isotope": "209Bi", "quadrupole_coupling_size_MHz": 138, "highest_NQR_line_MHz": 22.9}}}, "structure": {"cell": {"a": 7.445, "c": 3.576}, "sites": [["Ti", "3f", 0.3897, 0, 0], ["Ti", "3g", 0.7551, 0, 0.5], ["Pt", "1a", 0, 0, 0], ["Bi", "2d", "1/3", "2/3", 0.5]], "relaxed_in": "r²SCAN", "starting_structure": "a calculated one from the Open Quantum Materials Database"}, "ground_state": {"method": "r²SCAN", "program": "dft", "energy_above_hull_meV_per_atom": 73, "magnetic_order": "antiferromagnetic"}, "notes_on_the_results": {"notes": ["The gradients are for atoms at rest. Vzz is the tensor's principal value of largest size. A coupling is the size of eQVzz/h, for the isotope's tabulated quadrupole moment Q (Stone, IAEA, INDC(NDS)-0833, 2021, and for Bi arXiv:2503.19488). A site's number counts its element's sites in the structure's order.", "By Löwdin's projections in the DFT code, Bi's p orbital along the axis of Vzz holds 1.24 electrons, and the two across it 1.33 each on average. These counts move charge from anions to cations, so they compare only between sites with like neighbours, and to about 0.03 electron. In our tests an imbalance of under 0.2 electron followed the gradient poorly.", "The gradient at Pt is what is left of large parts that cancel.", "At Ti1, Ti2 and Pt, a coarser mesh of k-points may change the gradient by up to a quarter, or by 0.04 × 10²¹ V/m² where it is small.", "The gradients are those of the magnetic state, whose order, uneven filling of the orbitals or slight distortion can give a site a gradient or an asymmetry that the structure's symmetry forbids. Where it makes a site's atoms differ, the largest is given. Vzz runs from −3.71 to −3.38 at Ti1 and from +2.03 to +2.21 at Ti2. An NQR line leaves out the hyperfine field of that order, which would split it.", "The remaining notes are on the crystal's structure and ground state.", "Only some starts reach its moments, and DFT often gives such a metal moments that the real one lacks, so this one's may not be real.", "In its magnetic order, a distortion strains the crystal by up to 0.6% and shifts atoms by up to 0.01 Å, which is averaged out in the structure that is given."]}, "run_times": {"this_property": ["r²SCAN single point with electric field gradients (18 atoms, 576 k-points, spin-polarised): 7.6 min on 16 vCPUs (Intel Xeon).", "r²SCAN single point with electric field gradients on a coarser k-mesh as a check (18 atoms, 245 k-points, spin-polarised): 2.2 min on 16 vCPUs (Intel Xeon).", "r²SCAN single point (18 atoms, 512 k-points, spin-polarised): 4.1 min on 16 vCPUs (Intel Xeon).", "Together these used 3.7 vCPU-hours."]}}